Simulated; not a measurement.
{"property": "core-level binding energies and their shifts (XPS)", "surface": "amorphous HfO₂ with 6.7 F per nm²", "species": "iPrOH (isopropanol), adsorbed whole. Its O is bonded to 1 Hf of the surface. It donates 1 hydrogen bond. Within the slab 1 Hf–F bond opened.", "structure_from": "r²SCAN+rVV10 in our DFT code relaxed it, after a search with a learned potential. It's the lowest structure found in which the adsorbate stays whole, and its reactions, which may lead lower, weren't searched for. In that functional it lies at -1.66 eV from the clean slab and the free adsorbate.", "series": ["Core levels after adsorption of water and the alcohols, ROH, on amorphous HfO₂ with 6.7 F per nm², changing the group R"], "slab": "The slab was cut from a glass that the learned potential PET-MAD-S 1.6 quenched from the melt, and that r²SCAN+rVV10 relaxed to zero stress. Its lower part is held, and carries three split water molecules. That potential placed the water, and annealed the slab, and r²SCAN+rVV10 then chose among several forms. The top's F atoms took the places of the hydroxyls from four split water molecules. Here its cell has 56 O, 28 Hf, 8 F, 14 H and 3 C in all, on 1.19 nm², which makes 0.84 of the added species per nm². This is one patch of 1.2 nm² of one glass, whose sites differ from each other and from other patches'. The clean face is metastable, as a rearranged form of a slab of 97 atoms lies about 0.3 eV lower in r²SCAN+rVV10.", "definition": "A binding energy is the energy that takes one electron out of that atom's core shell, with the other electrons relaxed and the nuclei held, as in the main line of an X-ray photoelectron spectrum (XPS). It counts from the clean face's vacuum level, with the substrate's own lines held where they are on the clean face, as spectra are aligned in practice. A measured spectrum counts from the sample's Fermi level, and so lies several eV lower, so it's the distances between the lines here, the substrate's included, that compare with one. A shift is this line less the other, so that a positive one is a higher binding energy. Its initial-state part is the change in the depth of the shell's Kohn–Sham level without a hole, and its final-state part is the rest, which is negative where the hole is better screened. Satellites, multiplets and vibrations are left out.", "method": "Plane-wave PAW DFT in VASP 6.6.1, in r²SCAN, HSE06 and PBEsol, all on that one structure, with a cutoff of 450 eV, real-space projectors, Gaussian smearing of 0.05 eV, the Γ point, and the Coulomb kernel cut off across the vacuum. The PAW files are O, Hf_sv_GW, F, H and C. Each energy is the difference of two self-consistent total energies, with and without the hole (ΔSCF). The hole is spherical and has no spin, and the rest of the core is frozen. The runs have no spin. The electron leaves the slab. Our own classical correction turns the thin slab, with a hole in every cell, into a thick solid with one hole. It treats the hole as a charge in a layered dielectric (after Komsa and Pasquarello, Phys. Rev. Lett. 110, 095505, 2013), whose permittivity is the slab's own answer to a field in r²SCAN. With a hole the bands' fillings are held, with few or no empty bands, so VASP's warnings of too few bands and of their order are expected. The energy is minimised until a step gains under 3 meV, or for at most 16 steps (twice, if those still gain over 30), in PBEsol from the ground state's orbitals, and then in each other functional from the last one's. That aims at the state which grows out of the ground state, though where the hole pulls an empty level down, electrons can drift into it. Charges are Bader's, from critic2, and count the hole's own. They're only a rough guide to a shift, since a hole makes its atom's basin swell, and the border between two atoms of one element moves easily. So a species' gain of Bader electrons overstates what the hole draws from the slab, most of all where its atom is bonded to the surface. A bond here is a distance within about 0.4 Å of the sum of two covalent radii.", "scale": "The calculation gives only differences, so each functional is made to match one measured line of each element, which no shift depends on: O 1s at 539.9 eV in H2O gas (as given by Ozaki et al., 2016); C 1s at 290.84 eV in CH4 gas (as given by Wang and Chong, 2025); Hf 4f7/2 at 14.2 eV from the Fermi level in hafnium (as given by the X-Ray Data Booklet), with HSE06 made to match r²SCAN on HfCl4 gas instead; F 1s at 694.31 eV in HF gas (as given by Beach, 1985). ", "known_errors": "Our lab check was on OH, water and small molecules on oxides, half of them on TiO₂. r²SCAN missed 14 measured shifts between two lines of one element in one sample by 0.30 eV on average, or 11% of their mean size (HSE06 by 0.31 eV and PBEsol by 0.29 eV), and by 1.1 at most, and had the right sign in 14 of the 14 of 0.2 eV or more. It missed 4 distances between lines of unlike elements by 0.34 eV on average, or 0.16% (HSE06 by 0.26 eV and PBEsol by 0.53 eV), and by 0.5 at most. That met our own marks. It had no case like this one, with such a species on this sort of substrate, so these values' errors may be larger. A transition metal's own line in a compound is less sure: r²SCAN missed 6 measured shifts of Ti, Cr, Fe and Co between gases by 0.45 eV on average, or 18% (HSE06 by 0.30 eV). The scale of Hf is set in a metallic crystal, and carries over to other materials less well. On such scales r²SCAN's binding energies of gases were off from measurements by -0.1 to +0.1 eV for Sn, -1.2 to -0.3 eV for Ti, -1.1 to -0.3 eV for Cr, +0.3 to +0.4 eV for Fe and +0.2 to +0.9 eV for Co (at most 0.3%), and no other element was tested. A distance between such a line and another element's has that error too, and shifts between like compounds should be surer. On the molecules by which we chose the PAW files, r²SCAN's shifts differed on average from those of all-electron PySCF, whose whole core relaxes, by 0.03 eV for O (2%; 8 molecules; 0.05 eV in the final-state part alone), 0.05 eV for C (1%; 10 molecules; 0.03 eV in the final-state part alone), 0.04 eV for Hf (2%; 3 molecules; 0.25 eV in the final-state part alone) and 0.03 eV for F (3%; 8 molecules; 0.01 eV in the final-state part alone). In tests on a few insulators and semiconductors, a line moved by 0.03 eV on average and 0.16 at most with the holes twice as far apart, at the same coverage (21 holes, in PBEsol); by 0.03 eV on average and 0.10 at most with a thicker slab (9 holes, in PBEsol); by 0.01 eV on average and 0.08 at most with a finer k-mesh (15 holes, in PBEsol); by 0.03 eV on average and 0.13 at most with a cutoff of 600 eV and exact projectors (9 holes, in r²SCAN). Between our thin slabs of one compound, the distance of the substrate's own lines from each other varies by up to about 0.4 eV (0.7 in SrTiO₃). No shift of a surface species from a free molecule was checked against measurements, and such a one also has the error of the face's vacuum level. The lines are for this coverage, and include the field of the species in the other cells. In three PBEsol tests outside metals, a quarter of the coverage moved a line by 0.14 to 0.37 eV, or 14 to 27% of the species' change to the vacuum level. A line also depends on its structure: bonds 0.02 Å shorter moved one molecule's Hf 4f by 0.22 eV.", "substrate": {"about": "Its own lines are of a hole on one atom near the clean slab's middle, which is only 7 Å under its outermost atoms, moved by their initial-state shifts to the mean of that element's atoms there.", "binding_energy_eV": {"Hf 4f7/2": {"r²SCAN": 21.88, "HSE06": 21.89, "PBEsol": 21.55}, "O 1s": {"r²SCAN": 535.63, "HSE06": 535.63, "PBEsol": 535.78}}, "standard_deviation_of_those_atoms'_levels_in_r²SCAN_eV": {"Hf": 0.26, "O": 0.31}, "electronic_permittivity_in_the_slab's_middle_in_r²SCAN": 4.3, "change_of_the_vacuum_level_from_the_clean_face's_in_r²SCAN_eV": -0.7}, "lines": [{"line": "O 1s", "atom": "O1", "which_is": "O in iPrOH, bonded to H and C, and to Hf of the surface", "atoms_like_it_with_itself": 1, "bond_lengths_ang": {"H": [0.98], "C": [1.47], "surface Hf": [2.19]}, "hydrogen_bonds": ["donated to F, 1.67 Å from the H"], "height_over_the_clean_face's_outermost_heavy_atom_ang": -0.7, "binding_energy_eV": {"r²SCAN": 539.04, "HSE06": 539.07, "PBEsol": 539.04}, "shifts": [{"from": "the substrate's own line", "eV": {"r²SCAN": 3.41, "HSE06": 3.45, "PBEsol": 3.26}, "initial-state_part_in_r²SCAN_eV": 1.9, "final-state_part_in_r²SCAN_eV": 1.51}, {"from": "free iPrOH's O bonded to H and C", "eV": {"r²SCAN": 0.55, "HSE06": 0.58, "PBEsol": 0.47}, "initial-state_part_in_r²SCAN_eV": 2.2, "final-state_part_in_r²SCAN_eV": -1.65}], "in_r²SCAN": {"bader_charge_without_and_with_the_hole_e": [-1.25, -0.75], "species'_gain_of_bader_electrons_with_the_hole": 0.16, "correction_for_the_hole's_images_already_included_eV": 2.89}}, {"line": "C 1s", "atom": "C2", "which_is": "C in iPrOH, bonded to H, O and 2 C", "atoms_like_it_with_itself": 1, "bond_lengths_ang": {"H": [1.09], "O": [1.47], "C": [1.51, 1.51]}, "height_over_the_clean_face's_outermost_heavy_atom_ang": 0.6, "binding_energy_eV": {"r²SCAN": 292.55, "HSE06": 292.65, "PBEsol": 292.53}, "shifts": [{"from": "free iPrOH's C bonded to H, O and 2 C", "eV": {"r²SCAN": 0.3, "HSE06": 0.34, "PBEsol": 0.22}, "initial-state_part_in_r²SCAN_eV": 1.34, "final-state_part_in_r²SCAN_eV": -1.04}], "in_r²SCAN": {"bader_charge_without_and_with_the_hole_e": [0.5, -0.58], "species'_gain_of_bader_electrons_with_the_hole": 0.1, "correction_for_the_hole's_images_already_included_eV": 3.07}}, {"line": "C 1s", "atom": "C3", "which_is": "C in iPrOH, bonded to 3 H and C", "atoms_like_it_with_itself": 2, "bond_lengths_ang": {"H": [1.09, 1.09, 1.09], "C": [1.51]}, "height_over_the_clean_face's_outermost_heavy_atom_ang": 1.7, "binding_energy_eV": {"r²SCAN": 290.84, "HSE06": 290.87, "PBEsol": 290.81}, "shifts": [{"from": "free iPrOH's C bonded to 3 H and C (the mean of 2 such atoms, at 290.64 eV in r²SCAN, which lie from 290.56 to 290.73)", "eV": {"r²SCAN": 0.19, "HSE06": 0.21, "PBEsol": 0.13}, "initial-state_part_in_r²SCAN_eV": 1.03, "final-state_part_in_r²SCAN_eV": -0.84}], "in_r²SCAN": {"bader_charge_without_and_with_the_hole_e": [0.0, -1.11], "species'_gain_of_bader_electrons_with_the_hole": 0.07, "correction_for_the_hole's_images_already_included_eV": 3.23}}, {"line": "Hf 4f7/2", "atom": "Hf4", "which_is": "surface Hf bonded to 3 O and 3 F, and to O of the species", "atoms_like_it_with_itself": 1, "bond_lengths_ang": {"O": [1.97, 2.04, 2.04], "F": [2.22, 2.22, 2.23], "species O": [2.19]}, "height_over_the_clean_face's_outermost_heavy_atom_ang": -2.7, "binding_energy_eV": {"r²SCAN": 22.53, "HSE06": 22.56, "PBEsol": 22.15}, "shifts": [{"from": "the substrate's own line", "eV": {"r²SCAN": 0.64, "HSE06": 0.68, "PBEsol": 0.59}, "initial-state_part_in_r²SCAN_eV": 0.44, "final-state_part_in_r²SCAN_eV": 0.2}], "in_r²SCAN": {"bader_charge_without_and_with_the_hole_e": [2.7, 2.87], "correction_for_the_hole's_images_already_included_eV": 2.49}}, {"line": "F 1s", "atom": "F5", "which_is": "surface F bonded to Hf", "atoms_like_it_with_itself": 1, "bond_lengths_ang": {"Hf": [1.98]}, "hydrogen_bonds": ["accepted from O, 1.67 Å from the H"], "height_over_the_clean_face's_outermost_heavy_atom_ang": -1.6, "binding_energy_eV": {"r²SCAN": 690.81, "HSE06": 690.76, "PBEsol": 690.79}, "in_r²SCAN": {"bader_charge_without_and_with_the_hole_e": [-0.76, 0.01], "correction_for_the_hole's_images_already_included_eV": 2.64}}], "agreement_of_the_functionals": {"shifts_whose_sign_they_agree_on": 5, "shifts_whose_sign_they_disagree_on": 0, "their_mean_span": "0.11 eV, or 11% of the shifts' mean size"}, "clean_face's_top_atoms'_binding_energies_in_r²SCAN_eV": ["F bonded to 2 Hf, 1.6 Å deep: 691.22", "Hf bonded to 5 O and F, 3.2 Å deep: 22.53", "O bonded to 3 Hf, 2.7 Å deep: 535.73", "F bonded to Hf, 0.0 Å deep: 690.53", "Hf bonded to 6 O and F, 3.5 Å deep: 22.35", "Hf bonded to 5 F and O, 1.8 Å deep: 23.44", "Hf bonded to 3 O and 4 F, 2.7 Å deep: 22.87", "Hf bonded to 4 O and 2 F, 3.4 Å deep: 22.77"], "structure": {"about": "In Å, with z along the outward normal. The atoms with lines are numbered, and the rest of the species and the slab's nearest atoms follow.", "cell_ang": [[11.045, 0.0, 0.0], [-0.301, 10.819, 0.0], [0.0, 0.0, 26.0]], "atoms": ["O1 0.00 0.00 0.00", "C2 -0.05 0.80 1.22", "C3 -0.46 -0.10 2.37", "Hf4 -0.78 0.35 -2.01", "F5 1.89 -1.46 -0.92", "C 1.29 1.48 1.43", "H 2.07 0.74 1.60", "H 1.55 2.08 0.56", "H 1.24 2.14 2.29", "H -0.82 1.54 1.02", "H -1.41 -0.59 2.15", "H 0.30 -0.86 2.55", "H -0.57 0.49 3.28", "H 0.79 -0.59 -0.02", "O -1.59 1.47 -3.42", "Hf 2.52 -1.12 -2.77", "O -0.90 -1.18 -3.36", "O 1.08 0.50 -2.81", "F -0.15 2.37 -1.34", "F -2.10 -1.30 -1.33", "F -2.51 1.40 -1.07", "F -1.09 3.99 0.65", "F 1.42 4.36 -1.00", "O 2.85 -3.45 -3.05", "O 4.53 -1.61 -2.62", "O -3.82 -0.10 -2.93", "Hf -3.45 2.02 -2.83", "Hf -2.83 -2.02 -3.19", "O 1.63 -1.69 -4.43", "Hf -0.73 4.29 -1.20", "Hf -0.21 -1.01 -5.29"]}, "run_times": ["the ground state of a slab in VASP, in PBEsol and then r²SCAN and then HSE06, with its answer to a field (109 atoms): 1,740 s on 16 vCPUs (Intel Xeon).", "a core hole of a slab in VASP, in PBEsol and then r²SCAN and then HSE06, 5 runs (109 atoms): 1,139 to 1,744 s each on 16 vCPUs (AMD EPYC, Intel Xeon)."]}